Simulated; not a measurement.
{"formula": "CuAl", "space_group": "Pnma", "property": "electron–phonon coupling and superconductivity", "method": {"name": "Harmonic phonons and their coupling to the electrons by linear response in r²SCAN, without spin–orbit coupling, and then the isotropic Eliashberg equations, with an assumed μ* of 0.13, the conventional value (arXiv:cond-mat/9604124), which we take at the phonons' root mean square energy", "program": "dft", "known_error": "In our tests on 39 superconductors it gave 0.3 to 5.5 times the measured transition temperature, and typically 1.3 times, on 20 its λ was typically 1.5 times the value inferred from experiment, and a few metals that hardly superconduct, or don't, got transitions of up to 12 K."}, "notes": ["The mesh of phonons stands for a supercell 12 Å wide. The electrons' smearing of 0.4 eV, with which the phonons were calculated, can hide a weak charge-density wave. For the sums over the Fermi surface, the phonons and their coupling were interpolated onto a much denser mesh.", "A transition temperature of zero means that none was found down to 0.1 K."], "caution": "Some of these results are doubtful; see the notes after them.", "structure": {"cell": {"a": 5.146, "b": 4.07, "c": 5.08}, "sites": [["Cu", "4c", 0.0423, 0.25, 0.1472], ["Al", "4c", 0.1464, 0.25, 0.634]], "relaxed_in": "r²SCAN", "starting_structure": "a calculated one from the Alexandria database"}, "values": {"electron_phonon_coupling_lambda": 0.27, "lambda_by_the_element_that_moves": {"Cu": 0.15, "Al": 0.12}, "three_lowest_branches_share_of_lambda_percent": 35, "most_strongly_coupled_share_of_the_zone_that_gives_half_of_lambda_percent": 41, "superconducting_temperature_K": 0.0, "superconducting_temperature_at_other_mu_star_K": {"0.10": 0, "0.16": 0}, "superconducting_temperature_anisotropic_K": 0.0, "sommerfeld_coefficient_with_phonon_enhancement_mJ_per_K2_per_mol_of_formula_units": 1.2, "states_of_both_spins_at_fermi_level_per_eV_per_atom": 0.21, "plasma_energy_eV": 7.0, "root_mean_square_fermi_speed_1e6_m_per_s": 1.09, "coupling_weighted_logarithmic_mean_phonon_energy_meV": 18, "coupling_weighted_root_mean_square_phonon_energy_meV": 24, "lambda_times_mean_square_phonon_energy_meV2": 160, "phonon_energy_below_which_half_of_lambda_lies_meV": 17, "highest_phonon_energy_meV": 44}, "ground_state": {"method": "r²SCAN", "program": "dft", "energy_above_hull_meV_per_atom": 31, "magnetic_order": "none"}, "notes_on_the_results": {"notes": ["With an eighth of the points on the mesh for the Fermi surface, λ comes out within 1%. The full mesh's density of states is within 3% of the converged one. The phonons' own mesh wasn't refined. The phonons were calculated directly at none of the wavevectors that would double the primitive cell, so an instability there could be missed.", "The remaining notes are on the crystal's structure and ground state.", "The crystal lies 31 meV per atom above another structure of this formula, a measured one (COD 9017528) in space group C2/m."]}, "run_times": {"this_property": ["r²SCAN single point, 2 runs (8 atoms): 5 s (96 k-points) and 11 s (784 k-points) on 4 vCPUs (AMD EPYC).", "r²SCAN relaxation, 2 runs (8 atoms): 8 s (350 k-points, 5 steps) and 12 s (784 k-points, 6 steps) on 16 vCPUs (AMD EPYC).", "r²SCAN DFPT electron–phonon coupling with its ground state, Boltzmann resistivity and Eliashberg equations (8 atoms, 9×9×9 k-mesh, 3×3×3 q-mesh, 20×20×20 fine k- and q-mesh): 16 min on 60 vCPUs (Intel Xeon).", "Together these used 16 vCPU-hours."]}}